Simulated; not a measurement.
{"subject": "Diffusion of one Ti adatom on bare rutile TiO₂(110)", "series": ["Adatoms on bare rutile TiO₂(110), in which the adatom changes", "Ti adatoms on bare faces of compounds and semiconductors, in which the substrate changes"], "substrate": "The cell has Ti₃₆H₁₂O₇₈ and one adatom, in 10.97 × 10.97 Å at 72°, and is 25.6 Å high. The slab was cut from the bulk crystal, with 3 trilayers, of which the lowest is held. Its back has split water, which stands in for the crystal below. Its lattice constants are r²SCAN+rVV10's. Binding on this face swings with the number of layers. On the bare slab, split water is bound about 0.1 eV (8%) more strongly than the mean for six and seven layers, and NH₃ within 2% of it. The slab's highest filled level lies in its lower half, about 0.3 eV inside the upper half's gap. The clean slab was relaxed in each semilocal method, also from one random shake, which found nothing lower by over 0.02 eV.", "method": {"r²SCAN+rVV10": "Plane-wave PAW in the DFT code, with a cutoff of 570 eV (the middle of a smooth one), 2 × 2 k-points centred on Γ, Gaussian smearing of 0.01 eV extrapolated to zero, and a dipole correction. Spin is collinear, with a free moment. Each site and saddle is converged to 0.03 eV/Å on DFT's own forces, and each saddle's DFT curvature along its path is negative or nearly zero, unless a doubt says otherwise. Forces had an SCF tolerance of 1e-6 eV an atom, which is looser than the default. Each energy had the default, and the program's search for lower electronic states.", "rev-vdW-DF2": "Converged in the same way in the same cell, with a cutoff of 510 eV. Its points began at r²SCAN+rVV10's, and it had no search of its own for other sites or paths.", "PBEsol": "Converged in the same way in the same cell, with a cutoff of 510 eV. Its points began at r²SCAN+rVV10's, and it had no search of its own for other sites or paths.", "HSE06+D3(BJ)": "Single points on r²SCAN+rVV10's structures, at 510 eV, with the search for lower electronic states. D3 has its published weights, under which its coefficients can jump along a path, so the barriers are HSE06's without it. Only each route's highest saddle was repeated.", "search": "The learned potential PET-MAD-S v1.6.0, corrected to this case's 251 r²SCAN+rVV10 points, proposed the structures. From 16 unlike places it found 12 sites and traced 29 paths between sites. Exchange with the surface's atoms isn't covered. Every energy here is DFT's, but which sites a saddle joins, and the stability of each point in other directions, rest on that corrected potential. Routes that stop at a minimum beneath the surface weren't sought.", "left_out": "The energies have no zero-point or thermal part, and no spin–orbit coupling. The cell is neutral, and the surface has no defects but those named."}, "known_errors": ["Against 87 measured barriers on flat faces, mostly of metals, r²SCAN+rVV10's median error is 26% (0.08 eV), more often too high than too low, which misses our mark of 20%. Between cases that share an adatom or a substrate and differ by over 0.1 eV, it has the right order in 169 of 186 pairs, with a mean error of 47% of the mean difference. The measurements have errors too, and those of different laboratories sometimes differ severalfold. Only 9 of them aren't on metals (Ge(001), Si(001), TiO2(110), graphene), and there the median error is 31% (0.09 eV), or 26% in PBEsol.", "Against 26 measured adsorption energies of metal atoms, nearly all on metals, r²SCAN+rVV10's median error is 26% (0.53 eV; always guessing the measured median gives 15%), and it binds too strongly in 21. That misses our mark of 10%.", "A harder search from other starts, begun on another potential, was made for 19 random cases of this sort (4 slower ones, on the less symmetric faces above all, had not ended, and may do worse). It changed 1 of 18 barriers by over 0.03 eV (+0.12 eV), and 3 more had a value in only one of the searches. Rearranged structures are only met by chance, and it met one over 0.1 eV below the usual search's lowest in 4 of those cases. In one its lowest site was 0.1 eV (3%) lower.", "Thicker or wider slabs of this sort weren't tried with an adatom."], "meanings": "An adsorption energy is from the clean slab and the free atom, and is negative where the atom binds. A barrier for hopping is the highest saddle on the lowest route that was found from the adatom's lowest site to a copy of it, less that site's energy. A structure counts as rearranged, and not as a site, if an atom of the slab has left its place, or if the adatom lies over 2 Å below where it would touch the slab from above (by covalent radii).", "doubts": ["Some of these results are doubtful; see the notes after them."], "energies_eV": {"barrier for hopping, in the easiest direction": {"r²SCAN+rVV10": 1.102, "rev-vdW-DF2": 1.198, "PBEsol": 1.105, "HSE06": 0.865}, "adsorption energy": {"r²SCAN+rVV10": -5.241, "rev-vdW-DF2": -5.773, "PBEsol": -6.165, "HSE06+D3(BJ)": -4.7}, "adsorption energy in the rearranged structure": {"r²SCAN+rVV10": -6.117}}, "not_found": ["r²SCAN+rVV10 has no barrier for hopping in any other direction, as it didn't converge on a saddle at the top of the path."], "agreement_between_methods": ["The barrier for hopping spans 0.333 eV among these 4 methods, or 31% of their mean size.", "The adsorption energy spans 1.465 eV among these 4 methods, or 27% of their mean size.", "They agree on the sign of each energy that more than one of them gives."], "routes_in_r²SCAN+rVV10": {"barrier for hopping, in the easiest direction": "The route runs along the [001] rows. On the corrected potential the route has 6 moves, of 1.1, 1.1, 1.6, 1.7, 1.1 and 1.1 Å, and advances by (2.4, 1.7) Å."}, "sites_and_saddles_in_r²SCAN+rVV10": {"lowest site": {"nearest_neighbours_A": "1 O at 1.78, 1 O at 1.79, 1 O at 1.84, 1 Ti at 2.57", "height_over_the_clean_slab's_outermost_atom_A": 0.7, "most_displaced_atom_of_the_slab": "Ti, by 0.55 Å", "adatom's_Bader_charge_e": 1.77, "adatom's_Hirshfeld_moment_muB": 0.8, "cell's_moment_muB": 3.0, "atoms_around_the_adatom_A": "Ti 0.00 0.00 0.00; O -1.67 -0.05 -0.62; O 0.55 1.58 -0.62; O 0.75 -1.02 -1.34; Ti -0.73 1.00 -2.25; O 2.97 0.86 -1.72; O -1.71 -2.57 -1.73; Ti 0.17 -2.84 -2.12; Ti 2.66 -1.02 -2.12; O -1.78 2.43 -1.90; Ti -3.03 -1.05 -1.81; Ti 1.92 2.57 -1.81; O 0.66 1.60 -3.26; O -1.72 -0.14 -3.26; O 2.12 -2.89 -1.93"}, "saddle of the hop in the easiest direction": {"energy_over_the_lowest_site_eV": 1.102, "nearest_neighbours_A": "1 O at 1.77, 1 O at 1.84, 1 O at 1.88, 1 O at 2.57, 1 Ti at 2.80, 1 Ti at 2.90, 1 Ti at 2.99", "height_over_the_clean_slab's_outermost_atom_A": 0.45, "most_displaced_atom_of_the_slab": "O, by 0.80 Å", "adatom's_Bader_charge_e": 1.81, "adatom's_Hirshfeld_moment_muB": 0.86, "cell's_moment_muB": 3.5, "adatom's_rough_share_of_the_motion_along_the_path": 0.45, "atoms_around_the_adatom_A": "Ti 0.00 0.00 0.00; O 0.65 -1.60 -0.40; O 0.19 1.55 -0.97; O -1.55 -0.34 -1.01; O 2.48 0.33 -0.55; Ti 1.88 -0.76 -1.93; Ti -1.62 1.48 -1.89; Ti -0.76 -2.41 -1.60; O 0.39 -1.28 -2.98; O -1.91 -3.06 -0.44; Ti 0.89 3.17 -1.87; O -1.09 3.27 -1.90; O 2.87 -2.25 -1.64; O -3.44 1.34 -1.59; O -1.41 1.14 -3.64; O 2.85 0.36 -3.03"}, "other site 1": {"energy_over_the_lowest_site_eV": 0.666, "nearest_neighbours_A": "2 O at 1.82, 1 Ti at 2.79", "height_over_the_clean_slab's_outermost_atom_A": 1.26, "most_displaced_atom_of_the_slab": "Ti, by 0.47 Å", "adatom's_Bader_charge_e": 1.31, "adatom's_Hirshfeld_moment_muB": 1.82, "cell's_moment_muB": 2.5, "atoms_around_the_adatom_A": "Ti 0.00 0.00 0.00; O 1.12 0.84 -1.17; O -1.14 -0.82 -1.17; Ti -0.01 0.01 -2.79; O 1.16 -1.59 -2.42; O -1.17 1.61 -2.43; Ti -2.46 -1.79 -2.32; Ti 2.45 1.81 -2.32; O 1.21 0.89 -3.81; O -1.22 -0.88 -3.81"}, "rearranged structure": {"energy_over_the_lowest_site_eV": -0.876, "nearest_neighbours_A": "2 O at 1.87, 1 O at 1.91, 1 O at 2.10, 1 O at 2.11, 1 Ti at 2.48", "height_over_the_clean_slab's_outermost_atom_A": -1.3, "most_displaced_atom_of_the_slab": "Ti, by 2.22 Å, with its neighbours 1 O at 1.89, 1 O at 1.97, 2 O at 2.03, 2 O at 2.04, 1 Ti at 2.48, 1 Ti at 2.54, 2 Ti at 2.96, 2 Ti at 2.97 Å", "adatom's_Bader_charge_e": 2.09, "adatom's_Hirshfeld_moment_muB": 0.0, "cell's_moment_muB": 1.0, "atoms_around_the_adatom_A": "Ti 0.00 0.00 0.00; O 0.76 1.67 0.35; O -1.82 -0.22 0.35; O 0.00 0.00 -1.91; O 2.05 -0.47 -0.08; O -0.17 -2.10 -0.08; Ti 1.15 -1.57 -1.54; Ti 2.61 1.46 -0.16; Ti -2.18 -2.05 -0.16; O -1.67 2.28 -1.23; O -1.70 2.33 1.30; Ti -2.95 1.51 0.24; Ti -0.55 3.27 0.24; O -2.25 -1.91 -1.94; O 2.50 1.57 -1.94; Ti -1.11 -1.01 -3.35; Ti 1.30 0.76 -3.35; O 2.06 -2.82 1.36; O 2.40 -0.96 -3.01; O 0.19 -2.58 -3.01; Ti 3.39 -2.06 0.35; Ti 0.94 -3.85 0.35; O 2.24 -3.07 -1.20; O 0.19 2.28 -3.30; O -2.23 0.51 -3.30"}}, "clean_surface": {"band_edges_on_a_Γ_centred_2x2_mesh_from_the_vacuum_eV": {"r²SCAN+rVV10": [-7.53, -5.3], "HSE06+D3(BJ)": [-8.27, -4.88]}, "the_same_at_the_k_points_of_the_adatom's_runs,_which_can_miss_the_edges": {"r²SCAN+rVV10": [-7.53, -5.3], "HSE06+D3(BJ)": [-8.27, -4.88]}}, "free_atom": {"moment_muB": {"r²SCAN+rVV10": 4.0, "rev-vdW-DF2": 3.5, "PBEsol": 4.0, "HSE06+D3(BJ)": 2.0}, "note": "Each is that method's lowest state, while the real atom has 2 unpaired electrons (by ASE's table)."}, "notes_on_the_results": {"doubts": ["r²SCAN+rVV10 converged on a lower minimum than the one given, which the search's last paths don't include, so it may have missed a lower site.", "The search met a structure in which the atom has gone beneath the surface, or displaced or reacted with its atoms, and which is 0.88 eV lower in r²SCAN+rVV10. So any barriers are those of a metastable adatom, and the barrier to that structure, which wasn't calculated, may be lower.", "In r²SCAN+rVV10 a path between sites that is lower than the hop leads down into a rearranged structure, on the corrected potential. It wasn't counted as a hop, so the atom may well sink or react before it hops, and no rates are given.", "For the rearranged structure, the program warned in r²SCAN+rVV10 that it couldn't confirm the electronic state as the lowest.", "In r²SCAN+rVV10 the lowest site, saddle of the hop in the easiest direction, other site 1 and rearranged structure have partly filled or nearly touching levels, so the energy and moment there may depend on the cell and the k-mesh, and no polaron was sought.", "For the lowest site and saddle of the hop in the easiest direction, the program warned in HSE06+D3(BJ) of excitonic instability.", "For the lowest site, the program warned in HSE06+D3(BJ) that the state's uneven filling of the k-points may be an artefact of exact exchange.", "In HSE06+D3(BJ) the lowest site and saddle of the hop in the easiest direction have partly filled or nearly touching levels, so the energy and moment there may depend on the cell and the k-mesh, and no polaron was sought.", "In rev-vdW-DF2 the spin differs between a site and its saddle. The barrier assumes that it changes freely, and a crossing of the two states elsewhere on the path could lie higher."]}, "run_times": ["r²SCAN+rVV10 relaxation of a clean slab (126 atoms): 224 s on 16 vCPUs (AMD EPYC).", "search for sites and paths on the learned potential PET-MAD-S v1.6.0 (127 atoms): 1,912 s on 16 vCPUs (AMD EPYC).", "r²SCAN+rVV10 single points that steer the search in the DFT code, 24 runs (127 atoms): 273 to 1,507 s each on 16 vCPUs (AMD EPYC, AMD EPYC 9755, Intel Xeon, Intel Xeon 6975P-C, Intel Xeon Platinum 8488C).", "search for sites and paths on the learned potential PET-MAD-S v1.6.0, corrected to the DFT points so far, 12 runs (127 atoms): 6,863 to 21,097 s each on 16 vCPUs (AMD EPYC, Intel Xeon).", "r²SCAN+rVV10 points that settle a minimum, and its search for lower states, in the DFT code, 4 runs (127 atoms): 1,015 to 3,104 s each on 16 vCPUs (AMD EPYC, Intel Xeon).", "r²SCAN+rVV10 points that settle a saddle, and its search for lower states, in the DFT code, 5 runs (127 atoms): 1,526 to 2,389 s each on 16 vCPUs (AMD EPYC, Intel Xeon).", "r²SCAN+rVV10 single points that steer the search in the DFT code, 5 runs (127 atoms): 18 to 34 s each on one H100.", "r²SCAN+rVV10 points that settle a saddle, and its search for lower states, in the DFT code, 15 runs (127 atoms): 91 to 393 s each on one H100.", "r²SCAN+rVV10 points that settle a minimum, and its search for lower states, in the DFT code, 2 runs (127 atoms): 99 to 137 s each on one H100.", "r²SCAN+rVV10 single point of a clean slab, with the search for lower states, in the DFT code (126 atoms): 165 s on 16 vCPUs (AMD EPYC).", "r²SCAN+rVV10 states of a free atom in the DFT code (1 atoms): 54 s on 8 vCPUs (AMD EPYC).", "r²SCAN+rVV10 single point of a clean slab, for its band edges, in the DFT code (126 atoms): 7 s on one H200.", "rev-vdW-DF2 relaxation of a clean slab, 2 runs (126 atoms): 96 to 122 s each on 16 vCPUs (AMD EPYC).", "rev-vdW-DF2 single point of a clean slab, with the search for lower states, in the DFT code (126 atoms): 96 s on 16 vCPUs (AMD EPYC).", "rev-vdW-DF2 states of a free atom in the DFT code (1 atoms): 124 s on 8 vCPUs (AMD EPYC).", "rev-vdW-DF2 points that settle a minimum, and its search for lower states, in the DFT code (127 atoms): 61 s on one H100.", "rev-vdW-DF2 points that settle a saddle, and its search for lower states, in the DFT code, 2 runs (127 atoms): 111 to 127 s each on one H100.", "PBEsol relaxation of a clean slab, 2 runs (126 atoms): 41 to 105 s each on 16 vCPUs (AMD EPYC).", "PBEsol single point of a clean slab, with the search for lower states, in the DFT code (126 atoms): 71 s on 16 vCPUs (AMD EPYC).", "PBEsol states of a free atom in the DFT code (1 atoms): 69 s on 8 vCPUs (AMD EPYC).", "PBEsol points that settle a minimum, and its search for lower states, in the DFT code (127 atoms): 83 s on one H100.", "PBEsol points that settle a saddle, and its search for lower states, in the DFT code, 2 runs (127 atoms): 94 to 254 s each on one H100.", "HSE06+D3(BJ) single point of a clean slab, with the search for lower states, in the DFT code (126 atoms): 57 s on one H200.", "HSE06+D3(BJ) states of a free atom in the DFT code (1 atoms): 41 s on 8 vCPUs (AMD EPYC).", "HSE06+D3(BJ) single point of a clean slab, for its band edges, in the DFT code (126 atoms): 9 s on one H200.", "HSE06+D3(BJ) single points, with the search for lower states, in the DFT code (127 atoms): 205 s on one H100."]}